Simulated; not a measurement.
{"formula": "Cs3Pb2I4Cl3", "space_group": "Imm2", "property": "Bader charges", "method": {"name": "r²SCAN+rVV10, with Bader's analysis of the density", "program": "our DFT code", "known_error": "In our tests on over 100 crystals, our DFT code's and VASP's mean charges of an element differed by 0.01 e in the median, and by about 0.3 e at most, in perchlorates, where our DFT code's match a calculation with all the electrons."}, "notes": ["Sites are numbered by element in the order of the structure's list, and are given only where an element's atoms differ by 0.05 e or more.", "A Bader charge is not an oxidation state: in a salt it's usually smaller, and in an alloy it also counts how the atoms share the space.", "Our own script averages the atoms' charges, and gives any maximum of the density on a bond between two like atoms of a non-metal or metalloid to those atoms.", "The values leave out spin–orbit coupling.", "The remaining notes are on the crystal's structure and ground state.", "Without spin–orbit coupling, the gap in r²SCAN+rVV10 of a halide of Tl or Pb is typically about 10% too narrow.", "With spin–orbit coupling a gap in r²SCAN+rVV10 is usually too narrow, so it needn't be nearer the real one than the gap without."], "values": {"mean_charges_e": {"Cs": 0.86, "Pb": 1.16, "I": -0.66, "Cl": -0.74}, "charges_of_unlike_sites_e": {"I1": -0.71, "I2": -0.62}, "mean_basin_volumes_Å3": {"Cs": 42.1, "Pb": 24.4, "I": 57.3, "Cl": 35.4}}, "structure": {"cell": {"a": 5.658, "b": 30.356, "c": 6.269}, "sites": [["Cs", "2a", 0, 0, 0], ["Cs", "4d", 0, 0.176, 0.1373], ["Pb", "4d", 0, 0.4047, 0.1419], ["I", "4d", 0, 0.3007, 0.1384], ["I", "4d", 0, 0.4136, 0.645], ["Cl", "2b", 0, 0.5, 0.1559], ["Cl", "4d", 0, 0.0973, 0.6666]], "relaxed_in": "r²SCAN+rVV10", "starting_structure": "a calculated one from the Alexandria database"}, "ground_state": {"method": "r²SCAN+rVV10", "program": "our DFT code", "energy_above_hull_meV_per_atom": 41, "magnetic_order": "none"}, "notes_on_the_results": {"notes": ["The basins leave out 5% of the cell, where the density is under 0.001 electrons per bohr³."]}, "run_times": {"this_property": ["Our DFT code, r²SCAN+rVV10 single point with Bader charges (12 atoms, 80 k-points): 47 s on 4 vCPUs (AMD EPYC)."]}}